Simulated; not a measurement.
{"formula": "ZrNb3C4", "space_group": "R-3m", "property": "orbital make-up of the electronic states", "method": {"name": "r²SCAN, with Löwdin's projections of the states", "program": "our DFT code", "known_error": "In our tests on 61 crystals, our DFT code and VASP agreed within 0.05 eV on a centre and 1 point on a share nine times in ten, but another choice of orbitals often changes a share by 10 to 60% of itself, and typically moves a centre by 0.1 eV, or by 0.3 for an early metal's d and 0.7 for a metal's p."}, "notes": ["Our DFT code projects the states on free atoms' orbitals, made orthogonal by Löwdin's method, and our own script averages over energy, so counts and shares are approximate.", "A shell's centre is the mean energy of the middle 80% of its filled states, over all its element's atoms, and its marks are the means around their 10% and 90% points. Its count includes its share of the bonds, so a formally empty shell has one too.", "Energies are from the Fermi level, and states are counted down to −17 eV. A shell may have gaps between its marks, so its centre is a mean and needn't be a level. Weight in a distant band can pull a mark far out, and the centre too.", "Densities of states are of both spins, and are converged to about 5%, except beside narrow peaks and in dips. Those at the Fermi level are averaged over about 0.1 eV, so beside a steep edge they take in its tail.", "The rest of the states lies in shells that aren't named, such as most elements' outer s, or in no orbital, as between the atoms. Most metals' empty p shells aren't projected on, so their neighbours' counts and shares take in part of that weight."], "structure": {"cell": {"a": 3.205, "c": 31.448}, "sites": [["Zr", "3a", 0, 0, 0], ["Nb", "3b", 0, 0, 0.5], ["Nb", "6c", 0, 0, 0.2482], ["C", "6c", 0, 0, 0.1259], ["C", "6c", 0, 0, 0.3778]], "relaxed_in": "r²SCAN", "starting_structure": "a calculated one from the Materials Project"}, "values": {"filled_shells": {"Zr 4d": {"electrons_per_atom": 2.8, "centre_eV": null, "lower_mark_eV": null, "upper_mark_eV": -1.6}, "Nb 4d": {"electrons_per_atom": 3.8, "centre_eV": null, "lower_mark_eV": null, "upper_mark_eV": -1.2}, "C 2p": {"electrons_per_atom": 3.3, "centre_eV": -4.12, "lower_mark_eV": -5.9, "upper_mark_eV": -1.7}}, "states_at_the_fermi_level_per_eV_per_atom": 0.34, "mean_states_per_eV_per_atom_in_ranges_from_the_fermi_level": {"−1.5 to 0 eV": 0.25, "−0.3 to 0 eV": 0.3, "0 to 0.3 eV": 0.33, "0 to 1.5 eV": 0.41}, "shares_at_the_fermi_level_percent": {"Nb 4d": 61, "C 2p": 26, "Zr 4d": 9, "the rest": 4}, "states_at_the_fermi_level_per_eV_per_atom_of_its_element": {"Zr 4d": 0.24, "Nb 4d": 0.55, "C 2p": 0.17}}, "ground_state": {"method": "r²SCAN", "program": "our DFT code", "energy_above_hull_meV_per_atom": 9, "magnetic_order": "none"}, "notes_on_the_results": {"notes": ["Part of Zr 4d lies far down, among the s bands, which pull its lower mark down to −10.3 eV, and can pull its centre too, which comes out at −4.25 eV, so neither is given as a value.", "Part of Nb 4d lies far down, among the s bands, which pull its lower mark down to −10.1 eV, and can pull its centre too, which comes out at −4.53 eV, so neither is given as a value.", "Within 1.5 eV of the Fermi level the density of states, per eV and atom and averaged over about 0.1 eV, is highest (0.60) at the upper end of that range. Within 1.5 eV of the Fermi level it is lowest (0.14) at the lower end of that range."]}, "run_times": {"this_property": ["Our DFT code, r²SCAN single point with density of states (8 atoms, 13×13×13 k-mesh, 24×24×24 k-mesh for the density of states): 2.5 min on 4 vCPUs (Intel Xeon 6975P-C)."]}}